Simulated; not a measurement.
{"formula": "RaZn2Si2O7", "space_group": "Cmcm", "property": "electric field gradients and quadrupole couplings", "method": {"name": "r²SCAN", "program": "dft", "known_error": "In our tests on 74 crystals, 83 quadrupole couplings of various elements lay typically 10% from the measured ones, and within 25% four times in five, though small ones can be far off."}, "notes": ["The gradients are for atoms at rest. Vzz is the tensor's principal value of largest size. A coupling is the size of eQVzz/h, for the isotope's tabulated quadrupole moment Q (Stone, IAEA, INDC(NDS)-0833, 2021). A site's number counts its element's sites in the structure's order.", "We haven't compared a gradient at Ra with measurement, so the known error doesn't cover it.", "The values leave out spin–orbit coupling.", "The remaining notes are on the crystal's structure and ground state.", "Nearly all the compounds of Ra from which the hull is built are copies of like elements' compounds, so a missing competing phase is likelier than usual.", "The gap in r²SCAN is typically 20 to 30% too narrow, by our tests."], "structure": {"cell": {"a": 13, "b": 7.815, "c": 6.762}, "sites": [["Ra", "4c", 0, 0.2595, 0.25], ["Zn", "8e", 0.2291, 0, 0], ["Si", "8g", 0.1194, 0.7064, 0.25], ["O", "4c", 0, 0.6255, 0.25], ["O", "8g", 0.1919, 0.5337, 0.25], ["O", "16h", 0.1343, 0.1873, 0.549]], "relaxed_in": "r²SCAN", "starting_structure": "a guess, made by putting other elements into another crystal's structure, with its cell estimated from like compounds, by learned potentials and a fit to DFT's volumes"}, "values": {"sites": {"Ra": {"Vzz_1e21_V_per_m2": 36.2, "asymmetry": 0.32}, "Zn": {"Vzz_1e21_V_per_m2": -1.47, "asymmetry": 0.78, "Vzz_axis": "at 45° to its shortest bond (to O)", "isotope": "67Zn", "quadrupole_coupling_size_MHz": 4.33, "highest_NQR_line_MHz": 1.19}, "Si": {"Vzz_1e21_V_per_m2": 3.06, "asymmetry": 0.63}, "O1": {"Vzz_1e21_V_per_m2": 7.2, "asymmetry": 0.21, "isotope": "17O", "quadrupole_coupling_size_MHz": 4.45, "highest_NQR_line_MHz": 1.32}, "O2": {"Vzz_1e21_V_per_m2": -5.26, "asymmetry": 0.19, "isotope": "17O", "quadrupole_coupling_size_MHz": 3.26, "highest_NQR_line_MHz": 0.97}, "O3": {"Vzz_1e21_V_per_m2": 5.57, "asymmetry": 0.46, "isotope": "17O", "quadrupole_coupling_size_MHz": 3.45, "highest_NQR_line_MHz": 0.996}}}, "ground_state": {"method": "r²SCAN", "program": "dft", "energy_above_hull_meV_per_atom": 0, "magnetic_order": "none"}, "run_times": {"this_property": ["r²SCAN single point with electric field gradients (24 atoms, 120 k-points): 14 s on 16 vCPUs (Intel Xeon)."]}}